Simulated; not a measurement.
{"formula": "Mn3TeS8", "space_group": "R-3m", "property": "band gap", "method": {"name": "HSE06, without phonons or spin–orbit coupling", "program": "dft", "known_error": "In our tests HSE06 and r²SCAN disagreed on which magnets are half-metals, as on Co₂MnSi and Co₂FeSi, and we have no test of one spin's gap against measurement."}, "notes": ["HSE06 exaggerates a metal's splitting of the spins, and can make a half-metal of one that really has no such gap, or no moments.", "The calculation keeps the crystal's symmetry, so it could miss a gap that needs orbitals or charges to order, or atoms to pair.", "The remaining notes are on the crystal's structure and ground state.", "Without a U, r²SCAN+rVV10 can turn an insulating sulfide or selenide with moments into a metal, as r²SCAN did GaV₄S₈ in our tests, though most such metals had no gap in HSE06 either.", "r²SCAN+rVV10 can give a metal moments that are too large, or that the real one lacks, and can choose the wrong order."], "values": {"band_gap_eV": 0.0, "gap_of_one_spin_eV": 1.57}, "structure": {"cell": {"a": 6.928, "c": 17.266}, "sites": [["Mn", "9d", 0.5, 0, 0.5], ["Te", "3b", 0, 0, 0.5], ["S", "6c", 0, 0, 0.2423], ["S", "18h", 0.1536, 0.8464, 0.0872]], "relaxed_in": "r²SCAN+rVV10", "starting_structure": "a calculated one from the Alexandria database"}, "ground_state": {"method": "r²SCAN+rVV10", "program": "dft", "energy_above_hull_meV_per_atom": 59, "band_gap_eV": 0.0, "band_gap_with_spin_orbit_eV": 0.0, "magnetic_order": "ferromagnetic"}, "notes_on_the_results": {"notes": ["It is a half-metal in HSE06: the minority spin has a gap of 1.57 eV, with the Fermi level about 0.5 eV above the gap's lower edge.", "In r²SCAN+rVV10 it is a half-metal too.", "The remaining notes are on the crystal's structure and ground state.", "The crystal's relaxation began in space group C2/m with 12 atoms in the primitive cell, and ended within 0.03 Å of the higher symmetry of space group R-3m."]}, "run_times": {"this_property": ["HSE06 single point with band energies, 2 runs (12 atoms, 4×4×4 k-mesh, bands at 3 k-points, spin-polarised): 3.6 to 4.2 min each on 16 vCPUs (AMD EPYC).", "PBEsol+U single point, 6 runs (12 atoms, 16 k-points, spin-polarised): 9 to 12 s each on 4 vCPUs (AMD EPYC), summing to 63 s.", "PBEsol+U search for the lowest filling of the orbitals (12 atoms, 16 k-points, spin-polarised, light settings): 86 s on 4 vCPUs (AMD EPYC).", "Together these used 2.2 vCPU-hours."]}}